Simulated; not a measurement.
{"formula": "(NS2)(AsF6)", "space_group": "C2/m", "property": "electric field gradients and quadrupole couplings", "method": {"name": "r²SCAN+rVV10", "program": "dft", "known_error": "In our tests on 74 crystals, 83 quadrupole couplings of various elements lay typically 10% from the measured ones, and within 25% four times in five, though small ones can be far off."}, "notes": ["The gradients are for atoms at rest. Vzz is the tensor's principal value of largest size. A coupling is the size of eQVzz/h, for the isotope's tabulated quadrupole moment Q (Stone, IAEA, INDC(NDS)-0833, 2021). A site's number counts its element's sites in the structure's order.", "The remaining notes are on the crystal's structure and ground state.", "In a crystal of molecules, the gap in r²SCAN+rVV10 was typically 35 to 45% narrower than by G₀W₀ in our tests."], "structure": {"cell": {"a": 9.354, "b": 6.259, "c": 5.17, "beta": 90.58}, "sites": [["As", "2a", 0, 0, 0], ["N", "2d", 0, 0.5, 0.5], ["S", "4i", 0.3572, 0, 0.3696], ["F", "4i", 0.1024, 0, 0.7217], ["F", "8j", 0.1104, 0.1967, 0.1328]], "relaxed_in": "r²SCAN+rVV10", "starting_structure": "a calculated one from the Materials Project"}, "values": {"sites": {"As": {"Vzz_1e21_V_per_m2": -0.96, "asymmetry": 0.17, "Vzz_axis": "towards a neighbouring F", "isotope": "75As", "quadrupole_coupling_size_MHz": 7.2, "highest_NQR_line_MHz": 3.62}, "N": {"Vzz_1e21_V_per_m2": -0.64, "asymmetry": 0.42, "isotope": "14N", "quadrupole_coupling_size_MHz": 0.314, "highest_NQR_line_MHz": 0.269}, "S": {"Vzz_1e21_V_per_m2": 15.4, "asymmetry": 0.01, "isotope": "33S", "quadrupole_coupling_size_MHz": 25.8, "highest_NQR_line_MHz": 12.9}, "F1": {"Vzz_1e21_V_per_m2": 19.8, "asymmetry": 0.05}, "F2": {"Vzz_1e21_V_per_m2": 19.0, "asymmetry": 0.07}}}, "ground_state": {"method": "r²SCAN+rVV10", "program": "dft", "energy_above_hull_meV_per_atom": 62, "magnetic_order": "none"}, "notes_on_the_results": {"notes": ["By Löwdin's projections, As's p orbital along the axis of Vzz holds 0.56 electrons, and the two across it 0.56 each on average. These counts move charge from anions to cations, so they compare only between sites with like neighbours, and to about 0.03 electron. In our tests an imbalance of under 0.2 electron followed the gradient poorly."]}, "run_times": {"this_property": ["r²SCAN+rVV10 single point with electric field gradients (10 atoms, 240 k-points): 14 s on 4 vCPUs (AMD EPYC).", "r²SCAN+rVV10 single point (10 atoms, 240 k-points): 19 s on 4 vCPUs (AMD EPYC).", "Together these used 2.2 vCPU-minutes."]}}